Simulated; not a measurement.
{"formula": "LaZr", "space_group": "Pbcm", "property": "electric field gradients and quadrupole couplings", "method": {"name": "r²SCAN", "program": "dft", "known_error": "In our tests on 74 crystals, 83 quadrupole couplings of various elements lay typically 10% from the measured ones, and within 25% four times in five, though small ones can be far off."}, "notes": ["The gradients are for atoms at rest. Vzz is the tensor's principal value of largest size. A coupling is the size of eQVzz/h, for the isotope's tabulated quadrupole moment Q (Stone, IAEA, INDC(NDS)-0833, 2021)."], "caution": "Some of these results are doubtful; see the notes after them.", "structure": {"cell": {"a": 8.092, "b": 5.682, "c": 5.364}, "sites": [["La", "4d", 0.1653, 0.0294, 0.25], ["Zr", "4d", 0.4181, 0.5877, 0.25]], "relaxed_in": "r²SCAN", "starting_structure": "a calculated one from the Open Quantum Materials Database"}, "values": {"sites": {"La": {"Vzz_1e21_V_per_m2": -5.46, "asymmetry": 0.17, "Vzz_axis": "at 76° to its shortest bond (to Zr)", "isotope": "139La", "quadrupole_coupling_size_MHz": 27.2, "highest_NQR_line_MHz": 5.81}, "Zr": {"Vzz_1e21_V_per_m2": 6.1, "asymmetry": 0.19, "isotope": "91Zr", "quadrupole_coupling_size_MHz": 26.0, "highest_NQR_line_MHz": 7.73}}}, "ground_state": {"method": "r²SCAN", "program": "dft", "energy_above_hull_meV_per_atom": 107, "magnetic_order": "none"}, "notes_on_the_results": {"notes": ["At Zr, a coarser mesh of k-points may change the gradient by up to a quarter, or by 0.04 × 10²¹ V/m² where it is small."]}, "run_times": {"this_property": ["r²SCAN single point with electric field gradients, 2 runs (8 atoms): 18 s (756 k-points) and 30 s (1,540 k-points) on 16 vCPUs (Intel Xeon)."]}}